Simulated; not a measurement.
{"formula": "CoSn2", "space_group": "C2/m", "property": "relaxed structure and formation energy", "method": {"name": "r²SCAN", "program": "dft", "known_error": "On magnetic metals in our tests, it missed measured formation enthalpies by 0.08 eV per atom and volumes by 2% on average. Its competing phases and elements may have used any of our builds. Put on one zero, their energies agreed within 0.13 meV per atom in nine of ten, but about one magnetic run in fifty ended in another state."}, "notes": ["A learned potential took the relaxation's first steps, and DFT finished it. No distortion of lower symmetry was looked for, except any that an order of spins or orbitals brings, so the crystal may be unstable against one.", "The values with spin–orbit coupling rest on a further run, with no atom moved and the spins started along c. All the others leave it out.", "The hull is built from a list of measured and predicted phases of these elements, in the same method. Most of those were relaxed by a learned potential and then loosely by DFT, which in a few left the potential's cell as it was.", "In our tests the cohesive energies of 22 transition metals missed by 0.4 eV per atom on average, and a compound carries its elements' errors in proportion.", "The states at the Fermi level are averaged over about 0.1 eV.", "A label such as Sn1 counts that element's sites, in the structure's order.", "The formation energy is relative to ferromagnetic fcc Co (lower in r²SCAN than its usual form) and grey Sn.", "r²SCAN puts the magnetic metals Cr, Fe and Co too low in energy beside many of their compounds, so one that has been made can seem unstable, most of all where that element is among its competing phases. In our tests, the formation energies of CoSb, Co₂P, Zr₂Co, HfCo₂, FeGe, FeSi and Cr₃Si lay about 0.1 to 0.2 eV per atom above measured ones, but those of Pt's alloys with Cr or Fe (CrPt₃, FePt, FePt₃ and Fe₃Pt) lay about as far below. r²SCAN puts grey tin, the reference for Sn, about 0.1 eV per atom too far below white tin, the metal (against the real difference in Mehl et al., arXiv:2010.07168). So a metal's formation energy can be about 0.1 eV too high for each Sn atom, as our fit to measured intermetallics also finds, with a wide scatter. That changes its energy above the hull only where elemental Sn is a competing phase.", "r²SCAN can give a metal moments that are too large, or that the real one lacks, and can choose the wrong order."], "caution": "Some of these results are doubtful; see the notes after them.", "structure": {"cell": {"a": 9.346, "b": 3.946, "c": 7.422, "beta": 121.78}, "sites": [["Co", "4i", 0.1373, 0, 0.167], ["Sn", "4i", 0.1773, 0, 0.5764], ["Sn", "4i", 0.4054, 0, 0.1147]], "relaxed_in": "r²SCAN", "before_relaxation": {"source": "a calculated one from the Alexandria database", "space_group": "C2/m", "cell": {"a": 9.461, "b": 3.784, "c": 7.582, "beta": 121.22}, "sites": [["Co", "4i", 0.1453, 0, 0.181], ["Sn", "4i", 0.1713, 0, 0.5726], ["Sn", "4i", 0.4078, 0, 0.1146]]}}, "values": {"formation_energy_eV_per_atom": 0.144, "energy_above_hull_meV_per_atom": 144, "cohesive_energy_eV_per_atom": 3.61, "band_gap_eV": 0.0, "states_at_fermi_level_per_eV_per_atom": 0.4, "unenhanced_sommerfeld_coefficient_mJ_per_K2_per_mol_of_atoms": 0.95, "density_g_per_cm3": 8.46, "volume_Å3_per_atom": 19.39, "magnetic_order": "ferromagnetic", "kind_of_order_is_decided_in_this_method": true, "net_moment_μB_per_formula_unit": 0.91, "formation_energy_with_spin_orbit_eV_per_atom": 0.147, "band_gap_with_spin_orbit_eV": 0.0, "states_at_fermi_level_with_spin_orbit_per_eV_per_atom": 0.41, "dimensions_of_bonding": 3, "is_polar": false, "nearest_neighbours_Å": {"Co–Co": 2.46, "Co–Sn": 2.65}, "neighbours": {"Co": "1 Co at 2.46 Å and 8 Sn at 2.65 to 2.86 Å", "Sn1": "3 Co (2 at 2.65 and 1 at 2.86 Å) and 7 Sn (3 at 2.88 to 2.94 and 4 at 3.32 to 3.41 Å)", "Sn2": "5 Co (1 at 2.73, 2 at 2.75 and 2 at 2.80 Å) and 7 Sn at 3.03 to 3.41 Å"}, "lowest_mixture_of_other_formulas": [{"formula": "Sn", "share_of_atoms": 0.667}, {"formula": "Co", "share_of_atoms": 0.333}], "energy_above_that_mixture_meV_per_atom": 144}, "measured": ["Measured on CoSn2 (I4/mcm): volume 18.42 Å³/atom (diffraction)."], "notes_on_the_results": {"notes": ["Another structure of this formula, one built by analogy with a form of IrSn₂, in space group Fm-3m, lies 86 meV per atom below the crystal. That structure has a formation energy of 0.058 eV per atom and 19.2 Å³ per atom, and is listed with 3 atoms in its primitive cell. On its own mesh of k-points, that structure's gap is zero in r²SCAN.", "Another structure of this formula, a measured one (COD 1524261) in space group I4/mcm, lies 30 meV per atom below the crystal."]}, "run_times": {"relaxation_and_ground_state": ["The learned potential PET-OMat, first guess at the structure, which DFT may not use (6 atoms): 9 s on 4 vCPUs (AMD EPYC).", "r²SCAN single point, 8 runs (6 atoms): from 9 s (288 k-points, light settings) to 33 s (288 k-points, spin-polarised, light settings) on 4 vCPUs (AMD EPYC), summing to 2.3 min.", "r²SCAN single point, 15 runs (spin-polarised): from 6 s (12 atoms, 144 k-points, light settings) to 2.6 min (24 atoms, 288 k-points) on 16 vCPUs, summing to 6.2 min.", "r²SCAN relaxation, 11 runs: from 13 s (6 atoms, 375 k-points, 7 steps) to 99 s (24 atoms, 96 k-points, spin-polarised, 7 steps) on 16 vCPUs (AMD EPYC), summing to 7.9 min.", "r²SCAN single point with band energies (6 atoms, 1,152 k-points, bands at 546 k-points, spin-polarised): 33 s on 16 vCPUs (AMD EPYC).", "r²SCAN single point with density of states (6 atoms, 192 k-points, 1,536-point k-mesh for the density of states, spin-polarised): 15 s on 16 vCPUs (AMD EPYC).", "r²SCAN+SOC single point with density of states (6 atoms, 192 k-points, 1,536-point k-mesh for the density of states): 44 s on 16 vCPUs (AMD EPYC).", "Together these used 4.3 vCPU-hours."]}}